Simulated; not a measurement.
{"formula": "Pt2AuAl", "space_group": "P4/mmm", "property": "electric field gradients and quadrupole couplings", "method": {"name": "r²SCAN", "program": "dft", "known_error": "In our tests on 74 crystals, 83 quadrupole couplings of various elements lay typically 10% from the measured ones, and within 25% four times in five, though small ones can be far off."}, "notes": ["Spin–orbit coupling is left out, which can move the gradients at and beside Pt and Au. In our tests it moved some heavy elements' by next to nothing, and Bi's in Bi₂Se₃ by over half."], "caution": "Some of these results are doubtful; see the notes after them.", "values": {"sites": null}, "structure": {"cell": {"a": 2.884, "c": 7.361}, "sites": [["Pt", "2g", 0, 0, 0.2849], ["Au", "1c", 0.5, 0.5, 0], ["Al", "1d", 0.5, 0.5, 0.5]], "relaxed_in": "r²SCAN", "starting_structure": "a calculated one from the Alexandria database"}, "ground_state": {"method": "r²SCAN", "program": "dft", "energy_above_hull_meV_per_atom": 22, "magnetic_order": "none"}, "notes_on_the_results": {"notes": ["The gradients are for atoms at rest. Vzz is the tensor's principal value of largest size, in 10²¹ V/m², and η its asymmetry. C_Q is the size of eQVzz/h, for ¹⁹⁷Au, which has spin 3/2 and Q = +547 mb (Stone, IAEA, INDC(NDS)-0833, 2021). None is given as a value, since a gradient at Au didn't settle.", "The gradient at Au didn't settle, since its Vzz of about +0.65 changes by 0.20 on a coarser mesh of k-points.", "Vzz at other sites: Pt +12.2, Al −0.82.", "At another element's site that isn't called unsure, a coarser mesh of k-points may change the gradient by up to a quarter, or by 0.04 × 10²¹ V/m² where it is small."]}, "run_times": {"this_property": ["r²SCAN single point with electric field gradients (4 atoms, 16,038 k-points, 800 eV cutoff): 32 s on 16 vCPUs (AMD EPYC).", "r²SCAN single point with electric field gradients (4 atoms, 6,272 k-points, 800 eV cutoff): 52 s on 4 vCPUs (AMD EPYC).", "Together these used 12 vCPU-minutes."]}}